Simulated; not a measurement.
{"formula": "MoMn4Al", "space_group": "F-43m", "property": "optical response and colour of a metal", "method": {"name": "r²SCAN", "program": "dft", "known_error": "In our tests on 21 metals, its reflectance near 633 nm missed the measured one by 4 percentage points in the median, but by 19 to 28 in copper, TiN and AuAl₂, and in an earlier test by 38 in VN."}, "notes": ["The spectrum is that of independent particles, without local fields or spin–orbit coupling. The free electrons' damping isn't calculated, but taken as 0.1 eV. The transitions between bands are smeared by 0.1 eV, and their lifetimes, which would smooth peaks and dips, are left out.", "A reflectance is a flat surface's at normal incidence, and the colour is that of its mirror reflection in daylight. They and ε are means over polarisations. The film is free-standing and has that mean ε, and the sunlight is AM1.5G. The sphere is far smaller than the wavelength, and a value for a range is a mean over photon energy.", "These are the figures of the magnetic order that is given, and can change much with that order. The plasma energy and colour can be far off if the moments are false. Its magnetic order, with its orbitals, has less symmetry than the structure, and so adds to any difference between polarisations. Domains, or warmth, would average that part out.", "The lowest plasmon is taken as the first energy at which ε₁ rises through zero with an ε₂ under 2, or under 5 if that zero is sharp. The strongest peak of energy loss can lie far higher. Over 8 eV ε₁ often grazes zero, so the plasmon can be many eV wide, and another zero could have counted. Its energy hasn't been tested against measurement.", "The remaining notes are on the crystal's structure and ground state.", "r²SCAN can give a metal moments that are too large, or that the real one lacks, and can choose the wrong order."], "caution": "The crystal's structure or ground state is in some doubt; see the notes after the results.", "structure": {"cell": {"a": 6.842}, "sites": [["Mo", "4a", 0, 0, 0], ["Mn", "16e", 0.6243, 0.6243, 0.6243], ["Al", "4c", 0.25, 0.25, 0.25]], "relaxed_in": "r²SCAN", "starting_structure": "a calculated one from the Alexandria database"}, "values": {"unscreened_plasma_energy_of_free_electrons_eV": 2.36, "polarisation_of_plasmon_and_onset": "in the direction in which the crystal conducts best", "lowest_plasmon_eV": 18.91, "interband_onset_eV": null, "reflectance_percent": {"450 nm": 56, "550 nm": 60, "633 nm": 58, "650 nm": 57}, "permittivity_at_633_nm": {"ε1": 6.5, "ε2": 31}, "interband_ε2": {"0.5 eV": 81, "0.75 eV": 60, "1 eV": 40, "1.25 eV": 37, "1.5 eV": 33, "2 eV": 31, "3 eV": 21, "5 eV": 10}, "colour_CIELAB": {"L*": 81, "a*": -1, "b*": 2, "C*": 3}, "sunlight_absorbed_by_an_opaque_piece_percent": 40, "daylight_through_a_10_nm_film_percent": 15, "width_of_hyperbolic_range_eV": null, "absorption_of_a_small_sphere_in_water_um2_per_um3": {"400 to 700 nm": 10, "700 to 1350 nm": 3.9}, "mean_interband_ε2_from_800_to_2500_nm": 48}, "ground_state": {"method": "r²SCAN", "program": "dft", "energy_above_hull_meV_per_atom": 185, "magnetic_order": "antiferromagnetic"}, "notes_on_the_results": {"notes": ["The free electrons' plasma energy is 2.36 eV (2.7 along b, 2.4 along a and 2.0 along c). The plasmon is given for light polarised in the direction in which the crystal conducts best. That polarisation's ε₁ first rises through zero at 0.26 eV, but with an ε₂ of 113 that is too damped to count as a plasmon. The lowest zero that is sharp, or has little loss, is the plasmon at 18.91 eV.", "For light polarised in the direction in which the crystal conducts best, the ε₂ of the transitions between bands is already over 1 at 0.3 eV, the lowest energy that is looked at, so no onset is given. A clear window, in which it stays under 1 just above the plasmon, is looked for only where the plasmon lies under 5 eV.", "At 633 nm, depending on the polarisation, the reflectance runs from 55 to 60%, a contrast of 5 points.", "The absorption of a small sphere of it in water has no strong, clear peak between 0.5 and 5 eV, but rises to 52 μm² per μm³ by 5 eV. The sphere's plasmon needs ε₁ near −3.5 and a small ε₂.", "From 2.10 eV to 2.81 eV, ε₁ is negative for one polarisation and positive for another, and that is the widest of several such stretches. But to count as hyperbolic it has to be larger in size than ε₂ in both, and no such range is 0.05 eV wide. Within that stretch it comes nearest at 2.25 eV, where ε is −4.8 + 27i along c and 5.3 + 29i along b.", "The order of its spins splits polarisations that the structure makes alike, so its contrast between polarisations and any hyperbolic range may owe something to that order, and aren't given as values.", "The remaining notes are on the crystal's structure and ground state.", "In its magnetic order, a distortion strains the crystal by up to 1.6% and shifts atoms by up to 0.05 Å, which is averaged out in the structure that is given."]}, "run_times": {"this_property": ["r²SCAN single point with independent-particle optics (12 atoms, 864 k-points, 180 bands, k·p interpolation between the k-points, spin-polarised): 3.5 min on 16 vCPUs (AMD EPYC)."]}}